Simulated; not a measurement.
{"formula": "K2CoBr5", "space_group": "I4mm", "property": "refractive index and optical absorption", "method": {"name": "r²SCAN+U+rVV10 by independent particles, moved to HSE06's gap, without excitons, local fields, phonons or spin–orbit coupling", "program": "dft", "known_error": "We have no test on magnets, and in our tests on 54 other crystals with direct gaps over 1.2 eV, it missed the refractive index measured below the gap by 3% on average."}, "notes": ["HSE06 can hold up moments and open a false gap in a compound that is really a metal, as many with one d electron or a mixed valence are.", "The onsets share the error of HSE06's gap. In our tests on 44 magnetic insulators of 3d metals, HSE06 missed the measured gap, mostly an edge of absorption, by 0.7 eV on average, and was usually too wide.", "Coordinates of k are in the reciprocal axes of the conventional cell.", "The remaining notes are on the crystal's structure and ground state.", "In our tests on five chlorides and bromides, the gap in r²SCAN with a U was up to 1.5 eV too narrow.", "r²SCAN+U+rVV10 can choose the wrong magnetic order, or give one to a crystal that really has none."], "caution": "Some of these results are doubtful; see the notes after them.", "structure": {"cell": {"a": 7.595, "c": 8.783}, "sites": [["K", "4b", 0, 0.5, 0], ["Co", "2a", 0, 0, 0.2094], ["Br", "2a", 0, 0, 0.9308], ["Br", "8c", 0.2242, 0.2242, 0.2534]], "relaxed_in": "r²SCAN+U+rVV10 (U = 2.3 eV on Co)", "starting_structure": "a guess, made by putting other elements into a known structure and scaling its cell"}, "values": {"refractive_index_at_long_wavelengths": 3.06, "electronic_permittivity": 9.86, "refractive_index_at_589_nm": 1.0, "refractive_index_at_589_nm_by_polarisation": {"across c": 0.71, "along c": 1.56}, "birefringence_at_long_wavelengths": 1.456, "birefringence_at_589_nm": 0.862, "abbe_number": null, "onset_of_direct_absorption_at_1_per_μm_eV": 0.63, "onset_above_band_gap_eV": 0.02, "onset_of_direct_absorption_at_10_per_μm_eV": 0.76, "direct_absorption_at_589_nm_per_μm": 10, "efficiency_of_an_ideal_solar_cell_0.5_μm_thick_by_direct_absorption_percent": 18.7}, "ground_state": {"method": "r²SCAN+U+rVV10", "program": "dft", "energy_above_hull_meV_per_atom": 96, "magnetic_order": "ferromagnetic"}, "notes_on_the_results": {"notes": ["Every transition is moved up by 0.36 eV, which makes the least direct gap 0.63 eV, as in HSE06. The band gap in HSE06 is 0.60 eV, and without phonons nothing is absorbed between the two.", "The transition across r²SCAN+U+rVV10's least direct gap, at the zone-boundary point k = (0.5, 0.5, 0), is weak: its Kane energy 2|p|²/m is 0.72 eV, as a mean over polarisations (1.1 across c and 0.00 along c). The first transition at that point whose mean Kane energy is 1 eV or more lies 2.59 eV higher.", "Some polarisation reaches 1 per μm at 0.63 eV, and at 0.81 eV all of them do, a spread of 0.18 eV. By axis, it is first reached at 0.63 eV across c and 0.81 eV along c.", "Up to 8 eV, the mean ε₂, smoothed by 0.1 eV, has peaks of 14 at 1.0 eV and 2.1 at 3.6 eV.", "Light of 589 nm lies above the direct gap, so the index there is the real part of a complex one, which we haven't tested and which can change fast with the wavelength. The mean index rises by 0.5622 from 656 to 486 nm, for an Abbe number of 0.0, which doesn't count, since the crystal absorbs at or near those wavelengths.", "The mean indices, the absorption, its onsets and the efficiency are from n and k averaged over the three principal polarisations, whose permittivities are the eigenvalues of the complex tensor. The electronic permittivity is the mean of those eigenvalues in the static limit, and so needn't be the mean index squared. At 589 nm the three polarisations have indices of 0.70, 0.73 and 1.56, and coefficients 4πk/λ of 13, 12 and 6.5 per μm. Where the polarisations differ much, a real film or powder can be far from their mean, depending on its grains' size and orientation. Strong transitions at lower photon energies push at least one polarisation's ε₁ near or below zero there. Local fields and those transitions' lifetimes would move and weaken that resonance, so the values at this wavelength are only rough.", "Sunlight (AM1.5G) offers 62.2 mA/cm² above the band gap of 0.60 eV, of which a film 500 nm thick on a mirror, with no reflection at its front, absorbs 61.1. With only the radiative loss of a perfect absorber with that gap, a film's efficiency would be 18.7%. That is as uncertain as the absorption near the edge.", "The shift exceeds the gap that it corrects, so the strength of the absorption near the edge is uncertain. Where that absorption is strong, the index is uncertain too, even at long wavelengths. In a magnet one shift for all transitions is crude, and those within an ion's own shell, which colour many such crystals, are missing. Its magnetic order, with its orbitals, has less symmetry than the given structure, and so adds to any difference between polarisations. Domains, or warmth, would average that part out.", "The order of its orbitals, or a slight distortion, splits polarisations that the given structure makes alike, so the spread of the onsets is unsure, and the birefringence may owe something to that order."]}, "run_times": {"this_property": ["HSE06 single point with band energies, 3 runs (8 atoms, 3×3×3 k-mesh, spin-polarised): from 20 s (bands at 7 k-points) to 39 s (bands at 5 k-points) on 16 vCPUs, summing to 92 s.", "PBEsol+U single point, 2 runs (8 atoms, 16 k-points, spin-polarised): 9 s each on 4 vCPUs (Intel Xeon).", "PBEsol+U search for the lowest filling of the orbitals (8 atoms, 16 k-points, spin-polarised, light settings): 15 s on 4 vCPUs (Intel Xeon).", "r²SCAN+U+rVV10 single point with independent-particle optics (8 atoms, 256 k-points, 86 bands, k·p interpolation between the k-points, spin-polarised): 71 s on 16 vCPUs (Intel Xeon).", "r²SCAN+U+rVV10 single point with independent-particle optics (8 atoms, 256 k-points, 1 k-point for the optics, 17 empty bands, spin-polarised): 87 s on 16 vCPUs (Intel Xeon).", "Together these used 69 vCPU-minutes."]}}